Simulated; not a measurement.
{"formula": "ZnIn3Ga3Ge2", "space_group": "P-62m", "property": "electric field gradients and quadrupole couplings", "method": {"name": "r²SCAN", "program": "dft", "known_error": "In our tests on 74 crystals, 83 quadrupole couplings of various elements lay typically 10% from the measured ones, and within 25% four times in five, though small ones can be far off."}, "notes": ["The gradients are for atoms at rest. Vzz is the tensor's principal value of largest size. A coupling is the size of eQVzz/h, for the isotope's tabulated quadrupole moment Q (Stone, IAEA, INDC(NDS)-0833, 2021).", "Spin–orbit coupling is left out, which can move the gradients at and beside In. In our tests it moved some heavy elements' by next to nothing, and Bi's in Bi₂Se₃ by over half."], "caution": "Some of these results are doubtful; see the notes after them.", "structure": {"cell": {"a": 7.127, "c": 4.244}, "sites": [["Zn", "1a", 0, 0, 0], ["In", "3f", 0.3998, 0, 0], ["Ga", "3g", 0.7516, 0, 0.5], ["Ge", "2d", "1/3", "2/3", 0.5]], "relaxed_in": "r²SCAN", "starting_structure": "a calculated one from the Alexandria database"}, "values": {"sites": {"Zn": {"Vzz_1e21_V_per_m2": -0.33, "asymmetry": 0.0, "isotope": "67Zn", "quadrupole_coupling_size_MHz": 0.973, "highest_NQR_line_MHz": 0.292}, "In": {"Vzz_1e21_V_per_m2": 2.85, "asymmetry": 0.82, "isotope": "115In", "quadrupole_coupling_size_MHz": 53.2, "highest_NQR_line_MHz": 8.38}, "Ga": {"Vzz_1e21_V_per_m2": -0.47, "asymmetry": 0.92, "Vzz_axis": "at right angles to c", "isotope": "69Ga", "quadrupole_coupling_size_MHz": 1.95, "highest_NQR_line_MHz": 1.1}, "Ge": {"Vzz_1e21_V_per_m2": 0.99, "asymmetry": 0.0, "isotope": "73Ge", "quadrupole_coupling_size_MHz": 4.67, "highest_NQR_line_MHz": 0.779}}}, "ground_state": {"method": "r²SCAN", "program": "dft", "energy_above_hull_meV_per_atom": 133, "magnetic_order": "none"}, "notes_on_the_results": {"notes": ["At Ga, a coarser mesh of k-points changes the gradient by 19%.", "By Löwdin's projections, Ga's p orbital along the axis of Vzz holds 0.65 electrons, and the two across it 0.66 each on average. These counts move charge from anions to cations, so they compare only between sites with like neighbours, and to about 0.03 electron. In our tests an imbalance of under 0.2 electron followed the gradient poorly.", "At Zn, In and Ge, a coarser mesh of k-points may change the gradient by up to a quarter, or by 0.04 × 10²¹ V/m² where it is small.", "Where the asymmetry is near 1, Vzz's sign and axis say little."]}, "run_times": {"this_property": ["r²SCAN single point with electric field gradients (9 atoms, 2,736 k-points): 33 s on 16 vCPUs (Intel Xeon).", "r²SCAN single point with electric field gradients (9 atoms, 1,215 k-points): 49 s on 4 vCPUs (Intel Xeon).", "r²SCAN single point (9 atoms, 588 k-points): 44 s on 4 vCPUs (Intel Xeon).", "Together these used 15 vCPU-minutes."]}}